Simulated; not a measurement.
{"material": "amorphous SiO₂/largely crystalline HfO₂ with an oxide layer of 50% Dy and 50% Y", "family": "dipole layers between amorphous silica and largely crystalline hafnia", "design": {"dopant": "Dy", "codopant": "Y", "share": 50}, "added_cations_1e14_per_cm2": {"Dy": 3.63, "Y": 3.63}, "method": "Learned potentials made this structure. NEP89 quenched the two films, and PET-MAD relaxed them, and then, with every mass set to 25 u, melted the middle of the stack at 5000 K, held it at 3200 K for 4.5 ps, cooled it to 1400 K in 9 ps and then to 100 K, and relaxed it. r²SCAN in our DFT code at 500 eV (PAW, Γ point, dipole correction) then relaxed it for up to 12 steps, towards 0.12 eV/Å. Atoms tagged 0 stayed where the potentials put them, and those tagged 2 moved as one body. The undoped stacks' and crystalline oxides' values were calculated beforehand in our DFT code, with the same PAW files. A threshold shift is the vacuum step of a blank, which is the same stack with a layer of HfO₂, less this stack's. The learned potential is poor for open 4f shells, so it melted Y in place of Dy, and only the DFT relaxation tells the two apart. There Dy is trivalent, with its 4f electrons held in the core, so their levels are left out of the gap.", "check_against_measurements": "This method missed its check: for six elements, differences between mean shifts were 0.32 V off, where 0.25 was allowed and predicting no change gives 0.44. That supports a large change's direction, and not its size. The other quantities are unchecked. Measured with Dy alone, in other stacks: about −0.25 V from a 1 nm cap, of which an unknown share reached the interface (Van Elshocht et al., Journal of Vacuum Science and Technology B 27, 209, 2009). Measured with Y alone, in other stacks: −0.14 V for 0.1 nm of its oxide, and −0.22 V for 0.7 nm (Zheng et al., IEEE Transactions on Electron Devices, 2022).", "limits": "There is no silicon channel, gate metal or fixed charge, and the layer was put at the interface by hand. The potentials have no explicit long-range electrostatics. PET-MAD's energies favour large dipoles more than r²SCAN's do, so it probably exaggerates differences between layers. The slab's free faces can set its gap. The melt's height is fixed by an assumed volume for each oxide, which the added thickness mostly repeats.", "note": "This is one small glass. Its step scatters from glass to glass by 0.6 to 1.2 V, depending on the layer, so only the mean of many is a prediction. A state's shares are as our DFT code divides it among the atoms, and another division would give other shares.", "caution": "Some of these results are doubtful; see the notes after them.", "zero_of_the_shifts": "The blank only adds HfO₂ to HfO₂, which should shift nothing, yet its vacuum step lies 0.26 ± 0.05 V from that of the stack with no layer, for an unknown cause. So the zero of these shifts is unsure by about that much, and those from the blank were mostly more negative than the measured ones.", "threshold_shift_of_all_cells_V": {"mean": -0.301, "standard_error": 0.07, "cells": 128, "mean_from_the_stack_with_no_layer": -0.036}, "r2SCAN": {"vacuum_step_hafnia_less_silica_eV": -1.571, "slab_gap_eV": 4.483, "highest_filled_state_shares": {"O": 0.95, "Si": 0.0, "Hf": 0.04, "Y": 0.0, "Dy": 0.01}, "lowest_empty_state_shares": {"O": 0.4, "Si": 0.0, "Hf": 0.6, "Y": 0.0, "Dy": 0.0}, "threshold_shift_V": -0.286, "largest_force_left_eV_per_angstrom": 0.062, "dopants": {"Dy": {"effective_coordination_number": 5.34, "oxygen_bond_angstrom": 2.268, "share_of_its_oxygens_on_Si": 0.42, "share_of_its_oxygens_on_Hf": 0.58}, "Y": {"effective_coordination_number": 5.9, "oxygen_bond_angstrom": 2.291, "share_of_its_oxygens_on_Si": 0.26, "share_of_its_oxygens_on_Hf": 0.74}}, "Si_O_Si_bridges": 43, "oxygens_on_one_Si": 10, "O_O_bonds": 0}, "structure_from_the_learned_potentials": {"cell_angstrom": [10.5, 10.5, 29.0], "elements": "O O Si O Si O O O O O Si Si O O O O O O O Si O O Si O O O O O Si O O O O Si O Si O Si O O Si O O O Si O O O Si O Si Si Si Si Si O O O O O O O O O Si Si Si Si O Si O Si Hf O O O Hf Hf O O O O O O Hf Hf O O O O O O O O O O O O O O O Hf Hf O O Hf Hf O O Hf Hf O O O Hf O O Hf Hf Hf O Hf O O O O O Hf O O Hf Hf O Hf O O O O Hf Hf O O Hf Hf Y O O Dy Y O O O Dy O O O Dy Dy O O O Y Y O", "tags": "00010011011110000011101100110101000001010110010010111111110011111000000011221221212122212111122122222211211112222122112211212112221121111212111211111111111111111111", "positions_angstrom": [[3.497, 2.172, 6.154], [4.709, 10.22, 8.482], [0.591, 2.062, 8.516], [7.418, 2.553, 8.859], [2.102, 1.363, 6.165], [1.678, 7.81, 5.057], [0.679, 2.038, 10.14], [3.602, 3.318, 11.827], [9.574, 1.588, 8.173], [8.484, 0.794, 10.537], [7.035, 3.951, 9.508], [0.308, 5.591, 11.803], [5.75, 3.702, 10.503], [1.025, 2.388, 5.499], [9.637, 4.157, 6.248], [4.038, 8.484, 5.709], [7.383, 0.137, 8.124], [5.687, 0.768, 6.314], [4.879, 7.53, 10.673], [4.456, 4.45, 11.089], [10.45, 6.176, 10.317], [10.448, 8.305, 8.79], [4.666, 1.006, 9.467], [8.171, 4.459, 10.485], [1.365, 6.654, 7.437], [8.922, 6.267, 7.868], [8.385, 7.7, 10.345], [2.352, 7.708, 9.7], [2.509, 8.99, 5.815], [9.801, 2.419, 12.621], [2.26, 10.498, 5.289], [3.444, 1.082, 10.534], [4.19, 7.248, 8.085], [8.236, 1.189, 8.992], [9.948, 6.637, 5.522], [6.011, 10.142, 7.456], [7.526, 5.428, 5.828], [3.793, 6.96, 9.614], [5.747, 3.474, 6.229], [7.116, 9.568, 11.882], [4.978, 2.168, 6.769], [9.451, 5.355, 12.706], [1.004, 4.137, 11.606], [4.911, 2.234, 8.412], [9.001, 5.64, 6.376], [6.786, 7.141, 12.46], [5.216, 6.1, 6.189], [1.629, 1.094, 7.713], [0.605, 2.572, 11.672], [0.963, 3.523, 7.876], [5.174, 7.014, 12.207], [9.492, 7.033, 9.288], [7.124, 0.604, 11.433], [3.339, 1.746, 12.031], [7.89, 8.152, 11.837], [3.667, 5.362, 9.994], [5.018, 5.386, 12.278], [1.746, 1.658, 12.498], [6.573, 4.87, 8.282], [2.074, 9.091, 7.367], [0.032, 10.085, 14.358], [5.919, 0.838, 10.429], [9.031, 8.33, 13.028], [4.075, 1.116, 13.325], [9.082, 9.326, 14.409], [6.244, 4.941, 6.675], [4.938, 7.596, 6.717], [1.471, 7.997, 8.363], [6.199, 8.6, 6.989], [1.042, 6.544, 5.838], [1.518, 5.007, 5.554], [0.704, 3.779, 6.274], [8.419, 1.12, 18.607], [4.5, 0.221, 15.968], [6.396, 6.538, 22.128], [9.896, 4.015, 21.938], [3.104, 3.911, 19.78], [8.146, 5.423, 22.42], [8.142, 9.302, 23.874], [8.15, 0.049, 20.326], [6.396, 4.014, 21.936], [3.129, 4.751, 17.992], [2.896, 6.538, 22.13], [9.903, 10.201, 18.199], [4.645, 5.424, 22.42], [1.144, 0.176, 22.406], [8.149, 6.863, 23.94], [4.568, 0.041, 20.327], [9.895, 1.295, 22.12], [2.824, 10.12, 18.011], [3.88, 5.53, 15.142], [8.148, 5.485, 15.805], [8.168, 5.194, 20.329], [4.643, 9.303, 23.878], [4.646, 6.862, 23.943], [1.144, 4.829, 20.032], [6.393, 9.266, 21.925], [4.644, 4.049, 23.889], [9.896, 6.541, 22.118], [4.644, 1.607, 23.935], [9.896, 9.269, 21.923], [6.396, 8.013, 23.511], [9.939, 8.746, 19.595], [10.217, 2.108, 19.228], [2.896, 9.264, 21.924], [9.747, 4.02, 19.656], [6.346, 4.368, 19.797], [6.375, 5.175, 17.867], [1.246, 6.474, 12.832], [1.144, 5.423, 22.419], [9.896, 8.011, 23.505], [1.146, 4.05, 23.891], [1.145, 1.607, 23.937], [4.722, 8.485, 18.923], [2.896, 8.012, 23.511], [2.895, 1.29, 22.119], [4.124, 7.649, 13.202], [1.144, 0.965, 18.242], [9.896, 2.757, 23.518], [6.395, 2.756, 23.516], [2.797, 8.698, 15.234], [2.893, 9.138, 19.832], [8.144, 4.049, 23.893], [9.887, 7.435, 18.12], [2.894, 4.014, 21.935], [4.612, 5.336, 20.316], [5.667, 7.546, 16.562], [4.644, 0.174, 22.404], [1.141, 6.862, 23.94], [6.395, 1.29, 22.122], [4.171, 8.844, 16.843], [7.682, 3.71, 16.686], [8.145, 1.607, 23.939], [4.511, 5.781, 16.954], [1.238, 10.396, 20.164], [4.966, 2.929, 19.563], [3.115, 7.19, 17.311], [1.144, 9.302, 23.877], [2.614, 6.846, 14.384], [8.145, 0.177, 22.405], [5.891, 2.687, 16.518], [1.374, 7.83, 19.654], [6.33, 9.421, 19.802], [2.895, 2.756, 23.514], [1.151, 6.19, 17.919], [7.818, 8.15, 19.362], [1.2, 1.324, 16.193], [9.697, 6.398, 14.607], [9.692, 1.617, 14.867], [6.551, 0.233, 18.25], [8.863, 8.215, 15.562], [8.789, 1.957, 16.792], [2.395, 0.224, 14.712], [7.846, 3.045, 14.691], [1.059, 6.297, 15.621], [2.578, 2.21, 18.828], [6.125, 1.338, 14.71], [7.837, 7.106, 17.328], [8.024, 0.053, 14.593], [6.944, 1.687, 12.595], [7.729, 3.028, 18.933], [4.65, 1.445, 18.038], [7.956, 3.727, 12.51], [9.749, 4.682, 17.843]]}, "structure_after_r2SCAN": {"cell_angstrom": [10.5, 10.5, 29.0], "elements": "O O Si O Si O O O O O Si Si O O O O O O O Si O O Si O O O O O Si O O O O Si O Si O Si O O Si O O O Si O O O Si O Si Si Si Si Si O O O O O O O O O Si Si Si Si O Si O Si Hf O O O Hf Hf O O O O O O Hf Hf O O O O O O O O O O O O O O O Hf Hf O O Hf Hf O O Hf Hf O O O Hf O O Hf Hf Hf O Hf O O O O O Hf O O Hf Hf O Hf O O O O Hf Hf O O Hf Hf Y O O Dy Y O O O Dy O O O Dy Dy O O O Y Y O", "tags": "00010011011110000011101100110101000001010110010010111111110011111000000011221221212122212111122122222211211112222122112211212112221121111212111211111111111111111111", "positions_angstrom": [[3.497, 2.172, 6.154], [4.709, 10.22, 8.482], [0.591, 2.062, 8.516], [7.401, 2.537, 8.837], [2.102, 1.363, 6.165], [1.678, 7.81, 5.057], [0.686, 2.055, 10.127], [3.642, 3.362, 11.728], [9.574, 1.588, 8.173], [8.476, 0.78, 10.528], [7.107, 3.958, 9.469], [0.344, 5.644, 11.707], [5.872, 3.779, 10.542], [1.025, 2.388, 5.499], [9.637, 4.157, 6.248], [4.038, 8.484, 5.709], [7.383, 0.137, 8.124], [5.687, 0.768, 6.314], [4.927, 7.56, 10.636], [4.526, 4.5, 11.055], [10.471, 6.188, 10.226], [10.448, 8.305, 8.79], [4.642, 1.008, 9.448], [8.308, 4.457, 10.361], [1.365, 6.654, 7.437], [8.922, 6.267, 7.868], [8.37, 7.729, 10.28], [2.365, 7.724, 9.698], [2.509, 8.99, 5.815], [9.782, 2.552, 12.526], [2.26, 10.498, 5.289], [3.388, 1.1, 10.471], [4.19, 7.248, 8.085], [8.236, 1.189, 8.992], [9.948, 6.637, 5.522], [6.011, 10.142, 7.456], [7.526, 5.428, 5.828], [3.812, 6.99, 9.611], [5.747, 3.474, 6.229], [7.047, 9.597, 11.833], [4.978, 2.168, 6.769], [9.479, 5.433, 12.592], [1.063, 4.201, 11.539], [4.911, 2.234, 8.412], [9.001, 5.64, 6.376], [6.856, 7.157, 12.409], [5.216, 6.1, 6.189], [1.629, 1.094, 7.713], [0.609, 2.656, 11.623], [0.963, 3.523, 7.876], [5.236, 7.062, 12.173], [9.484, 7.045, 9.251], [7.1, 0.645, 11.405], [3.339, 1.806, 11.946], [7.894, 8.222, 11.756], [3.723, 5.387, 9.962], [5.054, 5.437, 12.26], [1.754, 1.761, 12.466], [6.573, 4.87, 8.282], [2.074, 9.091, 7.367], [0.04, 10.22, 14.22], [5.878, 0.877, 10.426], [9.074, 8.464, 12.887], [4.105, 1.178, 13.21], [9.091, 9.477, 14.265], [6.244, 4.941, 6.675], [4.938, 7.596, 6.717], [1.471, 7.997, 8.363], [6.199, 8.6, 6.989], [1.042, 6.544, 5.838], [1.518, 5.007, 5.554], [0.704, 3.779, 6.274], [8.392, 1.302, 18.349], [4.465, 0.383, 15.786], [6.365, 6.742, 21.83], [9.865, 4.219, 21.64], [3.072, 4.091, 19.506], [8.115, 5.627, 22.122], [8.111, 9.506, 23.576], [8.127, 0.21, 20.045], [6.365, 4.218, 21.638], [3.076, 4.917, 17.728], [2.864, 6.742, 21.832], [9.872, 10.381, 17.935], [4.614, 5.628, 22.122], [1.113, 0.379, 22.108], [8.118, 7.067, 23.642], [4.545, 0.249, 20.016], [9.864, 1.499, 21.822], [2.756, 10.286, 17.732], [3.838, 5.6, 14.943], [8.103, 5.645, 15.539], [8.131, 5.407, 20.037], [4.612, 9.507, 23.58], [4.615, 7.066, 23.645], [1.099, 5.028, 19.752], [6.362, 9.47, 21.627], [4.613, 4.253, 23.591], [9.865, 6.744, 21.82], [4.612, 1.811, 23.637], [9.865, 9.473, 21.625], [6.365, 8.217, 23.213], [9.889, 8.933, 19.329], [10.183, 2.298, 18.973], [2.864, 9.468, 21.626], [9.7, 4.205, 19.39], [6.312, 4.553, 19.529], [6.367, 5.355, 17.61], [1.282, 6.579, 12.677], [1.113, 5.627, 22.121], [9.865, 8.215, 23.207], [1.115, 4.253, 23.593], [1.114, 1.811, 23.639], [4.677, 8.657, 18.664], [2.864, 8.216, 23.213], [2.864, 1.494, 21.821], [4.205, 7.744, 13.148], [1.107, 1.153, 18.004], [9.864, 2.96, 23.22], [6.364, 2.96, 23.219], [2.75, 8.858, 15.01], [2.848, 9.321, 19.55], [8.113, 4.253, 23.595], [9.85, 7.608, 17.882], [2.863, 4.218, 21.637], [4.581, 5.542, 20.015], [5.639, 7.696, 16.313], [4.613, 0.378, 22.106], [1.11, 7.066, 23.642], [6.364, 1.494, 21.824], [4.15, 8.993, 16.584], [7.658, 3.888, 16.459], [8.114, 1.811, 23.641], [4.488, 5.928, 16.721], [1.207, 10.59, 19.898], [4.923, 3.122, 19.319], [3.089, 7.336, 17.028], [1.113, 9.506, 23.579], [2.601, 6.972, 14.233], [8.114, 0.381, 22.107], [5.86, 2.854, 16.343], [1.337, 8.026, 19.395], [6.302, 9.6, 19.514], [2.864, 2.96, 23.216], [1.122, 6.371, 17.695], [7.769, 8.314, 19.111], [1.15, 1.54, 15.982], [9.684, 6.565, 14.431], [9.7, 1.768, 14.684], [6.54, 0.4, 17.969], [8.83, 8.365, 15.399], [8.77, 2.144, 16.571], [2.365, 0.394, 14.56], [7.792, 3.182, 14.52], [1.035, 6.427, 15.437], [2.544, 2.386, 18.589], [6.115, 1.462, 14.587], [7.803, 7.24, 17.106], [8.03, 0.193, 14.434], [6.955, 1.782, 12.508], [7.703, 3.198, 18.722], [4.6, 1.59, 17.841], [7.897, 3.878, 12.408], [9.676, 4.867, 17.578]]}, "notes_on_the_results": {"known_limit": "Where our DFT code holds a lanthanide's 4f shell in the core, it uses pslibrary's PAW files with an added f projector. That projector was set by agreement with VASP, so a repeat in VASP isn't wholly independent. "}, "run_times": ["melt and quench of 2 cells with the learned potential PET-MAD, 64 runs (164 atoms): 2,441 to 5,552 s each on 4 vCPUs (AMD EPYC, Intel Xeon).", "r²SCAN relaxation in our DFT code, 128 runs (164 atoms): 108 to 2,228 s each on 16 vCPUs (AMD EPYC, Intel Xeon).", "HSE06 single point in our DFT code, 4 runs (164 atoms): 458 to 1,429 s each on 16 vCPUs (AMD EPYC, Intel Xeon)."]}